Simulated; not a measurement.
{"formula": "Ba2CoF6", "space_group": "I4/mmm", "property": "surface energy and band edges", "of": {"face": "(1 0 2)", "termination": "half a plane of F, with Ba at 0.17 Å beneath it as cut"}, "method": {"name": "r²SCAN+U (U = 2.3 eV on Co) on a slab, with HSE06 for the band edges that are marked so", "program": "dft", "known_error": "Magnets with a gap are untested, and on ten faces of other crystals ionisation energies were on average 0.8 eV too low in r²SCAN and 0.4 eV off in HSE06, and up to 1.7 and 1.1 too low. No slab in those tests had a U."}, "notes": ["Those differ slightly, which adds to the error of any difference between the runs, and can by itself fail a check.", "The slab was started in the crystal's magnetic order, and no other was tried at the face.", "The band edges are the crystal's own, and leave out the face's states in the gap.", "The moments are sizes, for each element's outermost atoms, however deep those lie. Each is within a sphere whose radius is about 0.4 of its atom's shortest bond, so a change in that bond at the face changes the value by that alone.", "The cut leaves half of one plane on each side, and a face that ends in a whole plane can have very different values.", "The cut breaks 26.9 Ba–F (2.60 to 3.19 Å) and 2.7 Co–F (2.06 Å) bonds per nm², for the two new faces together.", "The slab is bare and stoichiometric. A learned potential (PET-OMat) chose its cut and starting positions, from which r²SCAN+U relaxed it, with its middle held. A reconstruction may have been missed.", "The remaining notes are on the crystal's structure and ground state.", "In our tests on five chlorides and bromides, the gap in r²SCAN with a U was up to 1.5 eV too narrow. We have tested no fluoride, whose gap may be several eV too narrow.", "r²SCAN+U can choose the wrong magnetic order, or give one to a crystal that really has none."], "caution": "Some of these results are doubtful; see the notes after them.", "values": {"surface_energy_J_per_m2": 0.56, "ionisation_energy_eV": 6.16, "electron_affinity_eV": 2.33, "ionisation_energy_hse06_eV": 6.68, "electron_affinity_hse06_eV": 1.65, "gap_at_face_eV": 3.28, "filled_surface_states_above_valence_top_eV": 0.23, "empty_surface_states_below_conduction_bottom_eV": 0.32, "tensile_surface_stress_averaged_over_directions_N_per_m": 0.7, "outer_atoms_move_out_from_slab_middle_A": {"F": -0.39}, "moment_within_spheres_of_topmost_atoms_μB": {"Co": 2.55}, "their_moment_within_spheres_in_the_crystal_μB": {"Co": 2.59}}, "structure": {"cell": {"a": 4.117, "c": 16.07}, "sites": [["Ba", "4e", 0, 0, 0.3491], ["Co", "2a", 0, 0, 0], ["F", "4c", 0, 0.5, 0], ["F", "4d", 0, 0.5, 0.25], ["F", "4e", 0, 0, 0.1221]], "relaxed_in": "r²SCAN+U (U = 2.3 eV on Co)", "starting_structure": "a calculated one from the Materials Project", "slab": {"atoms": 162, "thickness_A": 16.5, "surface_cell": {"a": 8.23, "b": 18.04, "gamma": 89.9}}}, "ground_state": {"method": "r²SCAN+U", "program": "dft", "energy_above_hull_meV_per_atom": 7, "magnetic_order": "antiferromagnetic"}, "notes_on_the_results": {"notes": ["Relaxing moves F atoms by up to 1.9 Å, so the values are of a face that has rearranged, and may no longer end as it was cut.", "The surface energy isn't converged with thickness, or else the two slabs' spins or orbitals are in different states: a thinner slab gives 0.61 J/m².", "Relaxed in a learned potential, the crystal itself gains a little by distorting, which may have lowered this surface energy by up to 0.04 J/m².", "The gap at the face isn't converged with thickness: a thinner slab's is at most 2.94 eV.", "In HSE06 the crystal and the slab may have their open shells in different states, so its band edges are less sure.", "In the slab's middle, the orbitals that have a U started from the crystal's own filling. Near its faces they went on from a thinner slab's, which had started from that too. The free atoms were slightly shaken. Some or all of the outer Co ions ended in another filling than the crystal's. The outer ions' other fillings weren't searched, and one may lie lower.", "Another cut of this face, which the learned potential puts about as low or lower, wasn't calculated to the end or failed a check.", "The remaining notes are on the crystal's structure and ground state.", "Another structure of this formula, one built by analogy with a form of Ba₂CuF₆, in space group Cmce, lies 5 meV per atom below the crystal."]}, "run_times": {"this_property": ["The learned potential PET-OMat, first guess at the structure, which DFT may not use (18 atoms): 10 s on 4 vCPUs (AMD EPYC).", "The learned potential PET-OMat, screening and relaxations of candidate slabs, 6 runs: from 11 s (at most 96 atoms) to 6.9 min (at most 96 atoms, 9 faces) on 16 vCPUs, summing to 16 min.", "r²SCAN+U relaxation in a fixed cell, 8 runs (spin-polarised): from 45 s (18 atoms, 48 k-points, 7 steps) to 8.2 min (108 atoms, 2 k-points, cell with vacuum, 6 steps) on 16 vCPUs (AMD EPYC), summing to 28 min.", "r²SCAN+U single point, 12 runs (spin-polarised): from 13 s (18 atoms, 63 k-points) to 7.8 min (162 atoms, 6 k-points, cell with vacuum) on 16 vCPUs (AMD EPYC), summing to 30 min.", "r²SCAN+U single point (18 atoms, 48 k-points, spin-polarised): 21 s on 4 vCPUs (AMD EPYC).", "r²SCAN+U single point with band energies, 3 runs (spin-polarised, cell with vacuum): from 3.1 min (54 atoms, 16 k-points, bands at 38 k-points) to 16 min (162 atoms, 6 k-points, bands at 11 k-points) on 16 vCPUs (AMD EPYC), summing to 28 min.", "r²SCAN+U single point with band energies (18 atoms, 24 k-points, bands at 1 k-point, spin-polarised): 16 s on 4 vCPUs (AMD EPYC).", "HSE06 single point with band energies (18 atoms, 24 k-points, bands at 1 k-point, spin-polarised): 32 s on 16 vCPUs (AMD EPYC).", "HSE06 single point (108 atoms, 2 k-points, spin-polarised, cell with vacuum): 6.2 h on 32 vCPUs (Intel Xeon).", "HSE06 single point, with its SCF unconverged, 2 runs (36 atoms, 9 k-points, spin-polarised, cell with vacuum): 4.9 to 7.5 min each on 16 vCPUs (AMD EPYC).", "r²SCAN+U relaxation in a fixed cell, with its SCF unconverged, 2 runs (4 k-points, spin-polarised, cell with vacuum): 7.6 min (54 atoms) and 53 min (90 atoms, 6 steps) on 16 vCPUs (AMD EPYC).", "r²SCAN+U relaxation in a fixed cell, 2 runs (4 k-points, spin-polarised, cell with vacuum): 43 min (54 atoms, 8 steps) and 1.9 h (90 atoms, 11 steps) on 32 vCPUs (AMD EPYC).", "Together these used 328 vCPU-hours.", "These runs were for 4 cuts of its faces together."]}}